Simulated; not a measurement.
{"formula": "Fe5CoPt2", "space_group": "I4/mmm", "property": "plasma frequency and Fermi velocity", "method": {"name": "r²SCAN", "program": "Our DFT code and BoltzTraP2 26.3.1", "known_error": "In our tests on 28 metals, its plasma frequencies missed the measured ones by 13% in the median and were mostly too high, most of all in the magnets Fe and FeSn, at 1.7 and 2.6 times the measured."}, "notes": ["BoltzTraP2 interpolated the bands from 183 irreducible k-points. The sums over the Fermi surface are at 300 K, without spin–orbit coupling. The plasma frequency is Drude's, unscreened. All electrons are taken to have one mean free path λ, which isn't calculated. Correlations that make electrons heavier are left out.", "These are the figures of the magnetic order that is given, and can change much with that order.", "The remaining notes are on the crystal's structure and ground state.", "r²SCAN puts the magnetic metals Cr, Fe and Co too low in energy beside many of their compounds, so one that has been made can seem unstable, most of all where that element is among its competing phases.", "r²SCAN can give a metal moments that are too large, or that the real one lacks, and can choose the wrong order."], "values": {"plasma_frequency_eV": 6.02, "rms_fermi_velocity_1e5_m_per_s": 5.54, "resistivity_times_mean_free_path_1e-16_ohm_m2": 9.95, "lowest_plasma_frequency_eV": 5.82, "highest_plasma_frequency_eV": 6.41, "resistivity_times_mean_free_path_along_best_axis_1e-16_ohm_m2": 9.81, "resistivity_times_mean_free_path_along_worst_axis_1e-16_ohm_m2": 10.0, "spin_polarisation_of_current_percent": 67}, "structure": {"cell": {"a": 5.639, "c": 6.543}, "sites": [["Fe", "2a", 0, 0, 0], ["Fe", "8f", 0.25, 0.25, 0.25], ["Co", "2b", 0, 0, 0.5], ["Pt", "4c", 0, 0.5, 0]], "relaxed_in": "r²SCAN", "starting_structure": "a calculated one from the Alexandria database"}, "ground_state": {"method": "r²SCAN", "program": "our DFT code", "energy_above_hull_meV_per_atom": 55, "magnetic_order": "ferromagnetic"}, "repeats": [{"of": "a sum over the Fermi surface", "report": ["Fermi surface at 300 K, on the structure that our DFT code relaxed, by BoltzTraP2 on VASP's bands in r²SCAN without spin–orbit coupling.", "The plasma frequency is 5.82 eV in the ab plane and 6.40 along c, with a root mean square of 6.02. The root-mean-square velocity is 5.53 × 10⁵ m/s.", "With one mean free path for all electrons, the resistivity times that path is 10.0 × 10⁻¹⁶ Ω m² in the ab plane and 9.86 along c, with a harmonic mean of 9.98.", "The mean plasma frequency is 5.50 eV for the majority spin and 2.43 eV for the minority spin, which add in squares. In this sum the two have 0.13 and 0.45 states per eV and atom, with root-mean-square velocities of 10.6 and 2.54 × 10⁵ m/s. With one relaxation time, the current's spin polarisation is 67%, in favour of the majority spin.", "Each run chooses its own uniform k-mesh, which here has 2,000 points, so part of any difference from another run may be the mesh's."], "run_times": {"this_calculation": ["BoltzTraP2, band interpolation and Boltzmann transport, 2 runs (8 atoms, 18 bands): 25 s (75 irreducible k-points) and 25 s (183 irreducible k-points) on 4 vCPUs (AMD EPYC)."]}}], "notes_on_the_results": {"notes": ["The plasma frequency is 5.82 eV in the ab plane and 6.41 along c, with a root mean square of 6.02.", "The resistivity times λ is 10.0 × 10⁻¹⁶ Ω m² in the ab plane and 9.81 along c, with a harmonic mean of 9.95.", "The mean plasma frequency is 5.50 eV for the majority spin and 2.45 eV for the minority spin, which add in squares. In these sums the two spins have 0.13 and 0.46 states per eV and atom, with root-mean-square velocities of 10.6 and 2.56 × 10⁵ m/s. With one relaxation time, the current's spin polarisation is 67%, in favour of the majority spin."]}, "run_times": {"this_property": ["Our DFT code, r²SCAN single point with band energies, 3 runs (8 atoms, 10×10×10 k-mesh, spin-polarised): from 16 s (bands at 75 k-points) to 38 s (bands at 320 k-points) on 16 vCPUs (Intel Xeon), summing to 80 s.", "BoltzTraP2, band interpolation and Boltzmann transport, 2 runs (8 atoms, 18 bands): 39 s (183 irreducible k-points) and 49 s (75 irreducible k-points) on 4 vCPUs (Intel Xeon).", "Together these used 27 vCPU-minutes."]}}